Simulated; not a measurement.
{"formula": "Ag2CdSnS4", "space_group": "Pc", "property": "large polarons", "method": {"name": "r²SCAN+rVV10, by Fröhlich's model and Feynman's solution of it, from the band masses, the Born charges and the vibrations at Γ, with the response to a field in r²SCAN", "program": "dft", "known_error": "In our tests on six simple semiconductors and halides, the electrons' coupling lay within 20% of the value that follows from measurements in five (listed by Devreese, arXiv:cond-mat/0004497) and was half of it in CuCl (whose measured phonon we took from memory), and holes, edges of d or f bands and compounds of Pb, Bi or Po weren't tested."}, "notes": ["Spin–orbit coupling is left out. Where an edge is made of the levels of Sn, other than s levels, it can change that carrier's mass severalfold, and the other values change with the mass.", "Masses are in electron masses, at the polar phonons' energy from each band edge, and α is the Fröhlich coupling. The model leaves out short-range forces, which can trap a carrier whatever its α.", "The remaining notes are on the crystal's structure and ground state.", "r²SCAN+rVV10 puts Cu's and Ag's filled d levels too high, so such a compound's gap is typically 0.6 to 1.1 eV too narrow, and can close."], "caution": "Some of these results are doubtful; see the notes after them.", "values": {"electron_frohlich_coupling": 0.342, "electron_polaron_binding_meV": 11, "electron_polaron_mass_m_e": 0.15, "hole_frohlich_coupling": 0.9, "hole_polaron_binding_meV": 29, "hole_polaron_mass_m_e": 1.3, "mean_longitudinal_polar_phonon_meV": 32}, "structure": {"cell": {"a": 6.728, "b": 7.04, "c": 10.606, "beta": 129.48}, "sites": [["Ag", "2a", 0, 0.1572, 0], ["Ag", "2a", 0.2645, 0.3289, 0.7529], ["Cd", "2a", 0.7484, 0.3238, 0.2454], ["Sn", "2a", 0.4995, 0.1747, 0.4987], ["S", "2a", 0.1365, 0.3309, 0.2557], ["S", "2a", 0.3747, 0.1468, 0.997], ["S", "2a", 0.6279, 0.333, 0.7424], ["S", "2a", 0.8595, 0.178, 0.5009]], "relaxed_in": "r²SCAN+rVV10", "starting_structure": "a calculated one from the Open Quantum Materials Database"}, "ground_state": {"method": "r²SCAN+rVV10", "program": "dft", "energy_above_hull_meV_per_atom": 6, "magnetic_order": "none"}, "notes_on_the_results": {"notes": ["ε∞ is 6.61 and ε₀ is 9.30, and 1/ε∞ − 1/ε₀, as a mean over directions, is 0.0437. The longitudinal polar modes that screen most lie between 16 and 45 meV.", "Electrons, at Γ: the conductivity mass is 0.14, and α uses ⟨√m⟩² = 0.14. Summed over the polar modes, α is 0.34, and with a mean phonon of 32 meV the length √(ħ/2mω) is 29.4 Å. The polaron is bound by 11.0 meV, and its mass is 0.15.", "Holes, at Γ: the conductivity mass is 1.1, and α uses ⟨√m⟩² = 0.96, over 2 bands. Summed over the polar modes, α is 0.90, and with a mean phonon of 32 meV the length √(ħ/2mω) is 11.1 Å. The polaron is bound by 29.3 meV, and its mass is 1.3. With the band's anisotropy, the coupling adds to the polaron's mass, to first order, as α = 1.07 would in a round band. By direction and band, the masses run from about 0.16 to 2.2 or more, so one mass stands for them only roughly.", "Each band within 0.12 eV of an edge is calculated out to 0.4 Å⁻¹ from it, and interpolated smoothly between the calculated directions. The conductivity mass is from the carriers' mean squared speed in those bands, by Boltzmann's weights. Their kT is set to two fifths of the phonons' energy, so that a parabolic band's current would be carried at that energy.", "For the coupling and the range of masses, a band is taken as a parabola in each direction, which understates α and the polaron's mass where it flattens further out. Where it doesn't reach the phonons' energy, the parabola is fitted where it comes nearest to that, and is rough. In the coupling, a split-off band counts by its Boltzmann factor at 300 K, or is left out if it's over 0.04 eV away and flat in some direction. A polaron's mass is the conductivity mass times the factor that Feynman's whole solution gives for the ellipsoid that best fits its band.", "With so narrow a calculated gap, ε∞ and a light band's mass can be far off, and the polarons' values with them."]}, "run_times": {"this_property": ["r²SCAN+rVV10 finite-difference Γ-point phonons with their ground state (16 atoms, 72 k-points): 37 min on 16 vCPUs (AMD EPYC).", "r²SCAN DFPT permittivity and Born charges with their ground state (16 atoms, 72 k-points, 800-point k-mesh for the field's response in a reduced basis): 16 min on 16 vCPUs (AMD EPYC).", "r²SCAN+rVV10 single point with band energies (16 atoms, 72 k-points, bands at 105 k-points): 59 s on 16 vCPUs (Intel Xeon).", "Together these used 14 vCPU-hours."]}}